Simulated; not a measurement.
{"material": "amorphous Ti₅₄Bi₃₀Ga₁₆ oxide", "family": "optical oxide films and glasses", "design": {"base": "Ti", "second": "Ga", "second_percent": 16, "third": "Bi", "third_percent": 30, "fourth": null, "fourth_percent": 0}, "nominal_atomic_percent": {"Bi": 10.83, "Ga": 5.78, "O": 63.9, "Ti": 19.49}, "method": "One cell of this glass, which learned potentials quenched from the melt and DFT then relaxed. One cell's values scatter about the glass's. Springs kept the hot anions from pairing. So fast a quench leaves more disorder than a real glass has, and the composition may really crystallise or unmix. VASP then calculated the cells in r²SCAN+rVV10 at one k-point, without spin. A cell counts as relaxed if no force is over 0.15 eV/Å. A learned potential proposes how the ions follow a strain or a field, and directions in which it slides are pinned. That can leave one cell's modulus a fifth too high. The moduli are Voigt's averages, an upper bound. Neighbours are counted within 1.32 times the cation's usual distance to its three nearest anions, and their means are over the cations. The mean bond length averages each kind of bond's median. The formation energy is from the elements' crystals and molecules, whose runs had their own cutoff and k-meshes, with no correction. The electrons' responses are plain r²SCAN's. The spectrum is of independent electrons on a finer mesh, with the empty bands raised by HSE06's shift. Tauc's line is fitted where α is 30,000 to 200,000 per cm, and no gap is given where it ends well below the cells' lowest transitions. The index is at 633 nm, from ε∞ in a finite field, with that spectrum's dispersion.", "check_against_measurements": {"summary": "Against measurements on dense films and bulk glasses of oxides and oxynitrides, this method's mean error, and its root-mean-square error in a change, were: density 1% low and 5% (45 cases); Young's modulus 18% low and 21% (29 cases); index 1% high and 3% (34 cases); dielectric constant κ 3% low and 37% (76 cases); Tauc gap 13% low and 23% (31 cases, and 1 with no value). Over amorphous materials of all sorts, they were 1% high and 2% for 50 bond lengths, and 1% high and 13% for 53 coordination numbers. No formation energy or thermal conductivity was compared.", "properties": {"density": {"bar": "met", "least_change_taken_as_resolved": "12%"}, "Young's modulus": {"bar": "missed, with an error in a change of 21% (23% among films), against a bar of 11% and 64% for predicting no change", "least_change_taken_as_resolved": "26%"}, "refractive index": {"bar": "missed, with an error in a change of 4.1% among films, against a bar of 3.5% and 19% for predicting no change", "least_change_taken_as_resolved": "7%"}, "dielectric constant κ": {"bar": "missed, with an error in a change of 37% (45% among films), against a bar of 15% and 90% for predicting no change", "least_change_taken_as_resolved": "57%"}, "Tauc gap": {"bar": "missed, with an error in a change of 23%, against a bar of 9% and 39% for predicting no change", "least_change_taken_as_resolved": "26%"}, "mean bond length": {"bar": "missed, with an error in a change of 2.7% among films, against a bar of 2% and 22% for predicting no change", "least_change_taken_as_resolved": "4%"}, "mean coordination number": {"bar": "missed, with an error in a change of 13% (15% among films), against a bar of 10% and 69% for predicting no change", "least_change_taken_as_resolved": "17%"}}}, "atoms_in_the_cell": {"Bi": 10, "Ga": 6, "O": 62, "Ti": 19}, "density_g_per_cm3": 5.691, "youngs_modulus_gpa": 89.955, "mean_coordination": 5.286, "mean_bond_length_angstrom": 2.054, "formation_energy_ev_per_atom": -2.589, "bulk_modulus_gpa": 82.502, "shear_modulus_gpa": 34.118, "failures": [], "structure_from_the_learned_potential": {"cubic_cell_side_angstrom": 10.889, "positions_angstrom": {"Bi": [[0.209, 10.282, 6.894], [8.226, 3.653, 5.742], [5.016, 2.648, 0.474], [9.132, 4.963, 2.067], [8.119, 5.89, 8.666], [5.302, 5.94, 6.249], [5.045, 2.533, 7.91], [7.62, 9.28, 8.056], [10.723, 8.901, 10.079], [3.656, 0.357, 4.117]], "Ga": [[2.656, 4.544, 8.806], [1.547, 1.44, 9.645], [3.306, 5.556, 0.444], [4.755, 7.426, 9.417], [4.376, 3.502, 3.551], [0.048, 2.793, 7.639]], "O": [[8.178, 8.242, 3.829], [9.983, 6.03, 4.441], [1.901, 4.435, 0.379], [6.011, 10.585, 3.878], [8.032, 3.876, 3.539], [5.799, 7.498, 0.114], [4.125, 3.571, 9.579], [10.014, 0.949, 5.622], [4.8, 9.124, 8.563], [4.881, 10.283, 0.879], [0.639, 1.082, 8.0], [9.609, 10.005, 8.513], [1.373, 3.207, 8.903], [3.412, 0.941, 9.653], [10.592, 9.576, 3.645], [0.634, 4.641, 2.718], [6.081, 6.523, 8.299], [0.305, 1.937, 2.769], [9.157, 2.986, 8.044], [10.099, 10.274, 0.998], [3.375, 6.141, 9.585], [3.249, 9.246, 4.961], [0.656, 3.269, 5.98], [8.288, 7.822, 9.657], [1.375, 10.357, 9.926], [8.118, 5.568, 10.779], [9.002, 7.578, 6.953], [7.03, 1.218, 1.205], [9.476, 7.622, 1.405], [4.91, 0.108, 6.188], [0.84, 8.072, 8.257], [4.921, 4.758, 1.064], [3.447, 2.761, 4.957], [6.36, 3.899, 6.801], [7.701, 9.848, 5.698], [3.272, 8.585, 10.59], [7.452, 5.897, 5.526], [1.486, 0.056, 4.53], [1.07, 7.715, 5.338], [5.737, 2.562, 2.796], [2.34, 5.39, 4.769], [2.744, 9.599, 2.49], [4.997, 5.215, 3.808], [1.469, 5.376, 7.438], [3.588, 6.837, 1.7], [5.32, 8.081, 2.873], [1.195, 7.496, 2.821], [3.136, 2.894, 2.248], [5.67, 8.217, 5.737], [9.374, 1.397, 10.273], [7.358, 1.893, 4.783], [7.317, 1.015, 7.405], [8.966, 0.65, 2.885], [7.156, 10.762, 9.72], [6.663, 2.692, 9.575], [2.661, 10.022, 7.533], [0.843, 1.921, 0.427], [7.178, 6.255, 2.121], [7.547, 9.182, 1.403], [3.476, 7.412, 7.041], [8.921, 2.856, 1.505], [3.643, 4.154, 7.183]], "Ti": [[6.752, 0.428, 5.732], [10.611, 0.663, 3.989], [8.079, 1.699, 9.032], [3.169, 10.052, 9.351], [1.528, 8.972, 3.929], [2.29, 3.973, 5.865], [1.454, 3.244, 1.723], [7.601, 7.293, 0.545], [5.351, 6.202, 2.334], [3.941, 8.753, 1.427], [6.428, 8.883, 4.183], [6.642, 10.526, 0.545], [9.281, 9.154, 2.275], [1.668, 7.111, 7.036], [7.597, 2.121, 2.84], [0.877, 6.096, 3.868], [8.743, 7.112, 5.25], [9.989, 1.333, 1.095], [4.103, 9.221, 6.651]]}}, "structure_relaxed_by_dft": {"cubic_cell_side_angstrom": 10.877, "positions_angstrom": {"Bi": [[0.252, 10.242, 6.881], [8.248, 3.668, 5.731], [4.991, 2.621, 0.476], [9.114, 4.972, 2.038], [8.087, 5.832, 8.67], [5.284, 5.905, 6.254], [5.041, 2.526, 7.912], [7.618, 9.24, 8.036], [10.708, 8.881, 10.071], [3.668, 0.378, 4.124]], "Ga": [[2.641, 4.551, 8.792], [1.548, 1.451, 9.637], [3.3, 5.541, 0.443], [4.728, 7.442, 9.414], [4.372, 3.506, 3.548], [0.034, 2.77, 7.619]], "O": [[8.184, 8.238, 3.829], [9.966, 5.998, 4.457], [1.869, 4.442, 0.389], [6.028, 10.582, 3.866], [8.009, 3.87, 3.521], [5.783, 7.526, 0.132], [4.116, 3.589, 9.585], [10.001, 0.951, 5.622], [4.812, 9.131, 8.518], [4.879, 10.294, 0.887], [0.657, 1.073, 7.99], [9.608, 9.99, 8.507], [1.35, 3.219, 8.894], [3.432, 0.969, 9.634], [10.594, 9.576, 3.624], [0.636, 4.627, 2.739], [6.056, 6.522, 8.302], [0.312, 1.932, 2.771], [9.119, 2.961, 8.008], [10.075, 10.255, 0.971], [3.351, 6.148, 9.572], [3.239, 9.207, 4.942], [0.639, 3.277, 5.956], [8.278, 7.801, 9.677], [1.397, 10.351, 9.928], [8.104, 5.549, 10.8], [8.974, 7.537, 6.976], [7.034, 1.217, 1.205], [9.471, 7.617, 1.407], [4.873, 0.122, 6.14], [0.845, 8.089, 8.211], [4.919, 4.757, 1.083], [3.444, 2.746, 4.962], [6.377, 3.914, 6.824], [7.696, 9.831, 5.701], [3.307, 8.583, 10.549], [7.439, 5.902, 5.491], [1.492, 0.051, 4.556], [1.046, 7.711, 5.327], [5.73, 2.543, 2.803], [2.35, 5.396, 4.778], [2.734, 9.589, 2.472], [4.995, 5.22, 3.826], [1.454, 5.365, 7.415], [3.585, 6.845, 1.692], [5.309, 8.091, 2.867], [1.187, 7.473, 2.823], [3.142, 2.89, 2.235], [5.661, 8.223, 5.73], [9.387, 1.403, 10.244], [7.369, 1.892, 4.792], [7.269, 0.997, 7.403], [8.962, 0.648, 2.879], [7.175, 10.741, 9.717], [6.65, 2.669, 9.574], [2.656, 10.021, 7.514], [0.847, 1.921, 0.435], [7.164, 6.257, 2.126], [7.534, 9.168, 1.422], [3.472, 7.399, 7.018], [8.917, 2.847, 1.501], [3.65, 4.173, 7.165]], "Ti": [[6.739, 0.426, 5.717], [10.605, 0.664, 3.995], [8.064, 1.669, 9.034], [3.173, 10.063, 9.331], [1.547, 8.963, 3.91], [2.281, 3.967, 5.862], [1.447, 3.243, 1.73], [7.582, 7.316, 0.548], [5.342, 6.2, 2.34], [3.951, 8.747, 1.426], [6.432, 8.872, 4.176], [6.641, 10.516, 0.549], [9.281, 9.149, 2.276], [1.662, 7.097, 7.004], [7.59, 2.117, 2.846], [0.87, 6.079, 3.879], [8.739, 7.105, 5.249], [9.984, 1.335, 1.089], [4.103, 9.197, 6.622]]}}, "run_times": ["melt and quench on the learned potential PET-MAD-S 1.6 (with VASP's single points, to correct its pressure), 6 runs (97 to 102 atoms): 6,148 to 11,126 s each on 4 vCPUs (AMD EPYC).", "r²SCAN+rVV10 relaxation in VASP, 6 runs (97 to 102 atoms): 504 to 11,576 s each on 16 vCPUs (AMD EPYC, Intel Xeon).", "r²SCAN response to a field in VASP, 4 runs (97 atoms): 1,148 to 4,577 s each on 16 vCPUs (AMD EPYC, Intel Xeon).", "r²SCAN response to a field in VASP (again, by damped steps, as the Born charges had missed their sum rule), 4 runs (97 atoms): 2,867 to 6,296 s each on 16 vCPUs (AMD EPYC).", "r²SCAN+rVV10 force constants in VASP, 4 runs (97 atoms): 1,027 to 2,028 s each on 16 vCPUs (AMD EPYC).", "r²SCAN+rVV10 elastic constants in VASP, 6 runs (97 to 102 atoms): 2,268 to 4,973 s each on 16 vCPUs (AMD EPYC).", "HSE06 levels in VASP, 4 runs (97 atoms): 287 to 336 s each on 16 vCPUs (AMD EPYC).", "r²SCAN optical spectrum in VASP, 4 runs (97 atoms): 569 to 1,407 s each on 16 vCPUs (AMD EPYC)."]}